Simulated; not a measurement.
{"formula": "Mg2CdZn2Se5", "space_group": "Imm2", "property": "dielectric response", "method": {"name": "r²SCAN perturbation theory for the field, and r²SCAN+rVV10 finite displacements for the vibrations, at 0 K", "program": "dft", "known_error": "In our tests against measurements, in r²SCAN, electronic permittivities of main-group and closed-shell compounds were typically 4% too high (65 crystals), and static ones under 20 were 4% off (85, mostly measured at room temperature)."}, "notes": ["The indices and the reflectance, at normal incidence, hold well below the gap and above the vibrations, and the polarisability is by Clausius and Mossotti's relation. A single permittivity is a mean over directions, and the single index and the reflectance follow from the mean electronic permittivity. The principal indices are listed lowest first, and the birefringence is their spread.", "Tensors have x along a and y in the plane of a and b, and a Born tensor is that of the atom at its site's listed position, with a row for each direction of the field. An element's sites are numbered in the structure's order.", "The listed frequencies are harmonic, at Γ and transverse, with each degenerate set given once. Stability away from Γ wasn't calculated.", "The static permittivity is for a cell that keeps its shape, so it leaves out any part from a piezoelectric strain.", "The remaining notes are on the crystal's structure and ground state.", "The gap in r²SCAN+rVV10 is typically 20 to 30% too narrow, by our tests."], "values": {"static_permittivity": 8.28, "electronic_permittivity": 5.43, "ionic_permittivity": 2.85, "refractive_index": 2.33, "principal_refractive_indices": [2.319, 2.328, 2.343], "birefringence": 0.024, "reflectance_below_the_gap": 0.16, "electronic_polarisability_Å3_per_formula_unit": 35.5, "static_permittivity_tensor": [[8.46, 0, 0], [0, 8.17, 0], [0, 0, 8.21]], "electronic_permittivity_tensor": [[5.49, 0, 0], [0, 5.38, 0], [0, 0, 5.42]], "born_charges_e": [{"site": "Mg", "mean": 1.96, "tensor": [[1.81, 0, 0], [0, 2.06, 0.13], [0, -0.16, 2.0]]}, {"site": "Cd", "mean": 2.1, "tensor": [[2.1, 0, 0], [0, 1.88, 0], [0, 0, 2.31]]}, {"site": "Zn", "mean": 2.03, "tensor": [[2.19, 0, 0], [0, 2.02, -0.11], [0, 0.23, 1.87]]}, {"site": "Se1", "mean": -1.98, "tensor": [[-1.95, 0, 0], [0, -1.95, 0], [0, 0, -2.04]]}, {"site": "Se2", "mean": -2.02, "tensor": [[-2.24, 0, 0], [0, -1.85, -0.06], [0, 0.1, -1.98]]}, {"site": "Se3", "mean": -2.02, "tensor": [[-1.84, 0, 0], [0, -2.19, 0.14], [0, 0.07, -2.03]]}], "infrared_active_frequencies_cm-1": [44, 62, 64, 74, 82, 96, 120, 123, 171, 177, 179, 180, 187, 197, 200, 201, 214, 219, 277, 283, 291, 297, 312], "permittivity_that_each_adds": [0.03, 0.0, 0.0, 0.07, 0.0, 0.0, 0.0, 0.04, 0.04, 0.35, 0.0, 0.01, 0.26, 0.3, 0.52, 0.05, 0.01, 0.23, 0.07, 0.31, 0.26, 0.25, 0.04], "other_optical_frequencies_cm-1": [46, 74, 196, 280], "highest_polar_longitudinal_frequency_cm-1": 327}, "structure": {"cell": {"a": 4.117, "b": 20.597, "c": 5.889}, "sites": [["Mg", "4d", 0, 0.2003, 0], ["Cd", "2a", 0, 0, 0.0048], ["Zn", "4d", 0, 0.4004, 0.0012], ["Se", "2b", 0, 0.5, 0.2264], ["Se", "4d", 0, 0.1029, 0.2706], ["Se", "4d", 0, 0.3035, 0.2442]], "relaxed_in": "r²SCAN+rVV10", "starting_structure": "a calculated one, made by putting other elements into a structure from the Materials Project or the Crystallography Open Database and relaxing it with the learned potential PET-OMat"}, "ground_state": {"method": "r²SCAN+rVV10", "program": "dft", "energy_above_hull_meV_per_atom": 21, "magnetic_order": "none"}, "notes_on_the_results": {"notes": ["Of the 2.85 that the ions add to the mean permittivity, 0.52 comes from the vibration at 200 cm⁻¹ (kinetic energy 49% Se and 45% Zn), 0.35 from that at 177 cm⁻¹ (65% Se and 30% Cd) and 0.31 from that at 283 cm⁻¹ (76% Mg and 24% Se). The polar vibrations' mean frequency, weighted by what each adds and taken over inverse squares, is 194 cm⁻¹. That leaves out those under 74 cm⁻¹, which together add only 0.04.", "The lowest optical vibration's kinetic energy is 47% Cd and 44% Se, and the highest one's 91% Mg."]}, "run_times": {"this_property": ["r²SCAN+rVV10 finite-difference Γ-point phonons with their ground state (10 atoms, 64 k-points): 4.5 min on 16 vCPUs (AMD EPYC).", "r²SCAN DFPT permittivity and Born charges with their ground state (10 atoms, 64 k-points, 256-point k-mesh for the field's response in a reduced basis): 4.9 min on 16 vCPUs (Intel Xeon).", "r²SCAN DFPT permittivity and Born charges with their ground state (10 atoms, 288 k-points, 1,792-point k-mesh for the field's response in a reduced basis): 11 min on 32 vCPUs (Intel Xeon).", "Together these used 8.4 vCPU-hours."]}}